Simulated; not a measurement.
{"formula": "V6Ga5", "space_group": "P6_3/mmc", "property": "barrier to an atom's migration", "of": {"atom": "V", "mechanism": "vacancy", "path": "the easiest that leads in all three directions"}, "method": {"name": "r²SCAN in a supercell, on paths from nudged elastic bands in the learned potential PET-OMat", "program": "The DFT code, with UPET 0.3.1 and ASE 3.30 for the paths", "known_error": ""}, "notes": ["The barrier is the least energy, above the lowest form of one isolated vacancy, at which the hops that were found join into one network in three directions. The energy to make the vacancy, its binding to other defects, and zero-point motion are left out.", "The supercell has 66 atoms and repeats every 9.9 Å, with the crystal's lattice held. The vacancy is neutral, since the crystal is a metal.", "The potential's own figures and the size corrections come from structures that the learned potential PET-OMat relaxed and DFT didn't. The potential was trained on PBE.", "Only hops between V's own sites were tried, though in an alloy a path through another element's may be lower.", "Each energy has its own size correction, for the strain between the defect and its periodic copies, which the potential finds in a cell of 264 atoms.", "For such a defect a potential can be much farther from DFT than for a simple ion in a salt. PET-OMat takes no spins as input, and learned mostly from parallel ones.", "An element's sites are numbered in the order in which the structure lists them.", "The search follows a limited number of forms and hops, and can miss a lower path.", "Fixed settings of the search for hops, unless a run says otherwise: BFGS relaxes the defect's forms to 0.015 eV/Å or for 150 steps, whichever comes first. Each hop is first relaxed halfway along, in up to 5 of the roomiest ways past the atoms in between. Only hops that may bear on a barrier, and a few more, get a band, by one of those ways. Another way gets one only if its middle lies below that band's top, so a lower way can be missed. A band starts with 5 to 9 images between its ends, and has springs of 1 eV/Å² and the improved tangent. FIRE moves it to 0.3 eV/Å or for 25 steps, and then, with its top image climbing and looser limits for the others, to 0.04 eV/Å or for 80 steps. A band that passes a resting place is split there. A top image that hasn't settled is then moved on its own, by BFGS. A hop is given up if its ends relax to other places, if over 0.12 eV/Å is left on its top image, or if an atom jumps over 2.2 Å between images. In a larger cell BFGS relaxes each form and saddle to 0.01 eV/Å or for 110 steps, with a saddle kept from moving along its unstable mode, or along its band if none is found. It counts as lost there if its fastest atom's distance to one of its 4 nearest neighbours changes by over 0.3 Å. Any band still running 120 minutes into the search is stopped, and so is any relaxation at 180 minutes.", "Fixed settings of the denser bands in PET-OMat: up to 12 hops that still have no saddle, and may decide the easiest path or the barrier that was asked for, get such bands from two starts, and keep the lower. Those have 7 to 35 images between their ends, whatever number the run has set, and springs of 5 eV/Å². FIRE moves them whole for up to 250 steps, and only then do their top images climb, by BFGS. They are given up 220 minutes into the search, and in this potential the search's other two limits on time are 180 minutes longer than usual.", "Fixed settings of DFT's correction of a hop: it takes up to 10 quasi-Newton steps, which start from the potential's force constants and move no atom over 0.2 Å. They end once the next is predicted to change the energy by under 0.02 eV, or 0.06 after the last that is allowed, and that change is added. A saddle whose first forces reach 0.15 eV/Å (rms) is also tested by a step off it, if any step is left.", "The remaining notes are on the crystal's structure and ground state.", "r²SCAN can give a metal moments that are too large, or that the real one lacks, and can choose the wrong order."], "caution": "The crystal's structure or ground state is in some doubt; see the notes after the results.", "values": {"barrier_in_all_three_directions_eV": 1.62, "hops_calculated_in_DFT": [{"between": "V2 and V1", "length_Å": 2.82, "saddle_above_the_lowest_form_eV": 1.62}], "neighbours_of_the_moving_atom": {"at_the_limiting_saddle": "3 Ga at 2.46 Å and 2 V at 2.54 to 2.91 Å", "nearest_other_atom_there": "V at 3.03 Å", "nearest_Ga_there_had_they_not_moved": "2.12 to 2.36 Å", "nearest_Ga_when_it_is_on_its_lattice_site": "6 at 2.56 to 2.75 Å"}, "size_correction_in_the_barrier_eV": 0.07, "by_the_learned_potential_alone": {"barrier_in_all_three_directions_eV": 2.06, "energies_along_the_limiting_hop_without_size_correction_eV": [0.0, 0.31, 1.34, 2.0, 1.46, 0.67, 0.41], "limiting_hop_bows_by_Å": 0.2}}, "structure": {"cell": {"a": 8.443, "c": 5.105}, "sites": [["V", "6g", 0.5, 0, 0], ["V", "6h", 0.1565, 0.313, 0.25], ["Ga", "2a", 0, 0, 0], ["Ga", "2c", "1/3", "2/3", 0.25], ["Ga", "6h", 0.7964, 0.5928, 0.25]], "relaxed_in": "r²SCAN", "starting_structure": "a calculated one from the Materials Project"}, "ground_state": {"method": "r²SCAN", "program": "dft", "energy_above_hull_meV_per_atom": 32, "magnetic_order": "ferrimagnetic", "kind_of_order_is_decided_in_this_method": false}, "notes_on_the_results": {"notes": ["As the potential relaxes it, without DFT, the vacancy is lowest at V2. It is 0.37 eV higher at V1.", "The supercell's net moment is 3.9 μB with the vacancy at rest, and 0.9 at the saddle, where the moving V has 1.8. Each was started from one pattern of spins, and other states of the spins or orbitals, which weren't searched, could shift the barrier. Hops that differ only in the spins of their two sites count as one, so another of them may be lower.", "On the potential's vacancy and saddle, r²SCAN found forces of 0.15 eV/Å (rms). Relaxing them in r²SCAN moved atoms by up to 0.12 Å. That took 1 step for the vacancy and 2 steps for the saddle.", "Of 4 candidate hops, the potential has a finished band for 2. With no correction for the cell's size, it has the limiting hop's top at 2.00 eV. The lowest hop that this calculation left to the potential is one from V1 to V1, of 2.55 Å along c, with its top at 1.79 eV. Those with no finished band include one from V2 to V2, of 3.96 Å along a, whose roughly relaxed middle lies at 3.12 eV.", "The easiest path, which crosses the crystal along c, takes 1.25 eV without a size correction, by a calculation that rests partly on structures which only the potential relaxed.", "In the supercell the potential has 1.79 eV for the saddle that limits its own easiest path, and on the same structures, with no atom moved, a second potential, MACE-MPA-0, has 1.81 eV.", "The remaining notes are on the crystal's structure and ground state.", "The magnetic order is undecided, since the lowest states are too close to rank with confidence.", "In its magnetic order, a distortion shifts atoms by up to 0.01 Å, which is averaged out in the structure that is given."]}, "run_times": {"this_property": ["The learned potential PET-OMat, relaxations and nudged elastic bands for a vacancy's hops, then single points of the smaller cell in MACE-MPA-0 (65 atoms, at least 2 paths, minima and saddles relaxed again with 263 atoms): 2.1 min on 16 vCPUs (AMD EPYC).", "The learned potential PET-OMat, finite-difference Hessian to precondition DFT's steps, 2 runs (65 atoms): 33 to 35 s each on 4 vCPUs (AMD EPYC).", "r²SCAN single point, 6 runs (65 atoms, 80 k-points, spin-polarised): 9.3 to 30 min each on 16 vCPUs, summing to 89 min.", "Together these used 24 vCPU-hours."]}}